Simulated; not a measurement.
{"step": "BI3* → BI2* + I*", "face": "Mo(111)", "about": "Part of a network of reactions for the thermal atomic layer deposition of Mo on itself. The slab was cut from the crystal at rev-vdW-DF2's lattice (a = 3.149 Å), and is 9.7 Å thick, with its lowest 50% of atoms held. In rev-vdW-DF2 its surface energy is 8% above that of the lowest face that was tried, (110). In rev-vdW-DF2's tests of this slab with Cl, CO and an adatom, a finer k-mesh than the energies' moved an energy of adsorption by up to 0.03 eV (1.5%), a wider cell (where the site was the same) by 0.010 eV (0.6%), and more held layers by 0.06 eV (3.7%), where the percentages are of those energies' mean size.", "method": "Plane-wave PAW DFT in our DFT code. rev-vdW-DF2 made the structures and vibrations, from starts that learned potentials proposed, and r²SCAN+rVV10, optB88-vdW and RPBE are single points on those structures. optB88-vdW is close kin to rev-vdW-DF2, so their agreement shows little, and RPBE has no dispersion, so it binds large fragments too weakly. A star marks what is adsorbed. Each fragment is alone in its cell on a clean face, where a film that grows is crowded and rough. Energies are electronic, with no zero-point energy unless they say so. The slab is Mo84, with its lowest 42 atoms held, in a cell of 1.20 nm² by 27.5 Å, with a dipole correction. Its k-mesh is 2×2 shifted for structures and 3×3 shifted for energies, which are extrapolated from a Gaussian smearing of 0.2 eV. Each energy had a search for lower electronic states. rev-vdW-DF2's also tested for a magnet, and the other methods have spin only where it found one. Wavenumbers are with the slab held still, so by the reduced mass the stretch of a bond to one of its atoms is too low, by up to about half where that atom is much the lighter. Reactants and products are each at their lowest found, and apart, from runs that aren't among those timed here. Free molecules and solids were relaxed in rev-vdW-DF2 too, in cells and meshes of their own, and each method has one cutoff for them and the slab. Atoms count as bonded within 1.22 times the sum of their covalent radii plus 0.1 Å, and hollows of different stacking aren't told apart.", "search": "The learned potential PET-MAD began 18 scans and 40 guesses with the bonds half made, and refined the lowest, which it also tried at 24 other places. Another learned potential climbed from 32 copies of the lowest tops. DFT tried 2 of the lowest paths, and a lower one may exist. Moves between sites and conformers are taken to be faster than the step. One calculator jumped between all these structures, which is the likely cause of any warning on its trajectory's energy.", "known_errors": ["Against 15 barriers of small molecules on Ru, Rh, Ir and NiAl, derived from measurements (three are those of functionals that match molecular beams, one of them RPBE), the mean absolute error was 0.41 eV (46% of the mean size) in rev-vdW-DF2, 0.50 (55%) in r²SCAN+rVV10, 0.35 (39%) in optB88-vdW and 0.16 (18%) in RPBE. On average rev-vdW-DF2 put the 7 from the gas 0.56 eV (77%) too low, the 5 splittings on the surface 0.29 eV (31%) too low and the 3 recombinations 0.28 eV (22%) too high. In rev-vdW-DF2, 29 differences between them of over 0.2 eV (0.87 on average) were 58% off, and 86% had the right sign. So rev-vdW-DF2 missed our pass mark (0.2 eV and 25%, with differences under 50% off and 85% right in sign). RPBE met it. Trends between faces are barely tested. No measured case had a halogen, a precursor or a large ligand, or was on Mo or a silicide.", "A random 162 steps were searched again on PET-MAD alone, about three times as hard and from another seed. In rev-vdW-DF2 its top was over 0.1 eV lower (about 14% of a typical barrier) in 24, and that much higher in 11. Only 10 of the lower ones were converged saddles that lead to the products, and those were at most 0.5 eV lower.", "As a test of the program alone, VASP made r²SCAN+rVV10 single points on the same structures for 1099 steps of smaller fragments without spin. Its barriers differed from our DFT code's by a mean 0.004 eV (0.6% of their mean size), and by at most 0.03."], "outcome": "In DFT a rough band between a minimum of the reactants and one of the products showed no saddle above both, so the top is the highest minimum on it.", "top_above_the_reactants_eV": {"rev-vdW-DF2": 0.02, "r²SCAN+rVV10": -0.02, "optB88-vdW": 0.02, "RPBE": -0.01, "range": "0.04 eV, of values near zero (0.04 eV without RPBE)"}, "top_above_the_free_molecule_eV": {"rev-vdW-DF2": -2.41, "r²SCAN+rVV10": -2.92, "optB88-vdW": -2.44, "RPBE": -0.93, "range": "1.99 eV, 91% of their mean size (0.51 eV without RPBE)", "signs": "agree"}, "rates": {"about": "By transition-state theory, at kT/h over the highest in free energy of the top and the two sides, with no tunnelling, diffusion or count of equivalent paths. Where two fragments meet, a constant is per site, and is to be multiplied by both coverages. The adsorbate's atoms vibrate harmonically on a rigid slab, with imaginary modes and those under 50 cm⁻¹ raised to that, which understates the entropy of what is loosely bound.", "°C": [200, 300, 400], "forward": {"rev-vdW-DF2_zero_point_change_to_the_top_eV": 0.0, "rev-vdW-DF2_prefactor_over_the_top_at_300_°C_per_s": "7.5e+12", "log10_rate_constant_per_s": {"rev-vdW-DF2": [12.5, 12.6, 12.7], "r²SCAN+rVV10": [12.9, 13.0, 13.0], "optB88-vdW": [12.6, 12.7, 12.8], "RPBE": [12.9, 12.9, 13.0], "range": [0.4, 0.4, 0.3], "range_without_RPBE": [0.4, 0.4, 0.3]}}, "from_the_gas": {"about": "Of an ideal gas that is trapped at every collision, and then either leaves or takes this step, on 15 sites a nm².", "collisions_per_site_and_s_at_10_Pa": [4100.0, 3700.0, 3400.0], "log10_chance_per_collision": {"rev-vdW-DF2": [0.0, 0.0, 0.0], "r²SCAN+rVV10": [0.0, 0.0, 0.0], "optB88-vdW": [0.0, 0.0, 0.0], "RPBE": [0.0, 0.0, 0.0], "range": [0.0, 0.0, 0.0], "range_without_RPBE": [0.0, 0.0, 0.0]}}}, "in_rev-vdW-DF2": {"apart": {"BI3*": "I to 3 Mo (×3)", "I*": "I to 3 Mo"}, "along_the_path": {"before": {"eV_against_the_top_on_the_structures_mesh": 0.0, "parting_B2–I3_Å": 2.61, "bonded": "I to 3 Mo (×2); I to 2 Mo"}, "top": {"eV_against_the_top_on_the_structures_mesh": 0.0, "parting_B2–I3_Å": 2.61, "bonded": "I to 3 Mo (×2); I to 2 Mo"}, "after": {"eV_against_the_top_on_the_structures_mesh": -4.67, "parting_B2–I3_Å": 3.98, "bonded": "I to 4 Mo; B to 4 Mo; I to 3 Mo (×2)"}}, "at_the_top": {"bonds_to_the_slab_Å": {"I1–Mo(s)": [2.84, 3.01, 3.29], "I3–Mo(s)": [2.8, 3.08, 3.29], "I4–Mo(s)": [2.83, 2.99]}, "own_bonds_Å": {"I1–B2": 2.57, "B2–I3": 2.61, "B2–I4": 2.58}, "bader_charge_e": -0.97, "bader_charges_e": {"I1": -0.34, "B2": 0.07, "I3": -0.35, "I4": -0.34}, "work_function_eV": {"clean": 4.27, "with_it": 4.17}, "d_band_centre_of_the_bonded_atoms_when_clean_eV": -0.15, "largest_move_of_a_slab_atom_Å": 0.13, "wavenumbers_cm-1": "13 19 25 56 58 69 99 100 105 209 222 232", "structure_Å": "I1 0.00 0.00 2.10; B2 -0.95 2.08 3.26; I3 -3.27 2.27 2.08; I4 0.38 3.96 2.11; Mo(s) -0.07 -0.46 -0.70; Mo(s) -2.60 0.03 0.08; Mo(s) 1.64 1.49 0.07; Mo(s) -3.43 2.47 -0.71; Mo(s) -1.77 4.42 0.08; Mo(s) 0.78 3.92 -0.70"}}, "notes": ["BI2* has no energy, as it relaxed to B* + 2 I*.", "Another path has a saddle in rev-vdW-DF2, at +0.07 eV from this top.", "Past the top further bonds part, to give B* + 3 I*, so the path doesn't end at the equation's products, and any backward rate follows only from detailed balance.", "No barrier was sought between the gas and its adsorbed state."], "run_times": ["a search for a fragment's poses with the learned potential PET-MAD (88 atoms): 576 s on 16 vCPUs (Intel Xeon).", "a search for a step's saddles with the learned potential PET-MAD (88 atoms): 805 s on 16 vCPUs (Intel Xeon).", "rev-vdW-DF2 search for a saddle and its ends in our DFT code, with the learned potential PET-MAD choosing the steps (88 atoms): 2,679 s on 16 vCPUs (AMD EPYC).", "rev-vdW-DF2 relaxation of a slab in our DFT code (84 atoms): 71 s on 16 vCPUs (Intel Xeon).", "rev-vdW-DF2 single point on a slab in our DFT code, with a search for lower electronic states, 3 runs (84 to 88 atoms): 73 to 1,186 s each on 16 vCPUs (AMD EPYC, Intel Xeon).", "r²SCAN+rVV10 single point on a slab in our DFT code, with a search for lower electronic states, 2 runs (84 to 88 atoms): 220 to 263 s each on 16 vCPUs (AMD EPYC).", "optB88-vdW single point on a slab in our DFT code, with a search for lower electronic states, 2 runs (84 to 88 atoms): 70 to 192 s each on 16 vCPUs (AMD EPYC, Intel Xeon).", "RPBE single point on a slab in our DFT code, with a search for lower electronic states, 2 runs (84 to 88 atoms): 80 to 88 s each on 16 vCPUs (AMD EPYC).", "searches for saddles and their ends with a learned potential, and not DFT (88 atoms): 34 s on one shared H100.", "rev-vdW-DF2 force constants of an adsorbate by finite differences in our DFT code (88 atoms): 601 s on 16 vCPUs (AMD EPYC)."]}